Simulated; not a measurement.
{"formula": "TlBa2YCu2O7", "space_group": "P4/mmm", "property": "vacancy", "of": {"defect": "Ba vacancy", "charge": 0}, "method": {"name": "r²SCAN supercell, relaxed in a fixed cell", "program": "dft", "known_error": "In 25 pure metals the vacancy's energy was 0.3 eV from the measured one on average and up to 1.1 eV off, and five vacancies other than O's in compounds with a gap were 0.2 to 1.1 eV too low; no alloy or metallic compound was checked, and of magnetic compounds only two oxides, whose O vacancies were 0.3 and 0.9 eV too high."}, "notes": ["Only the neutral defect was calculated, though in a crystal with a gap a charged one may cost less.", "The values leave out spin–orbit coupling.", "The remaining notes are on the crystal's structure and ground state.", "r²SCAN can choose the wrong magnetic order, or give one to a crystal that really has none."], "caution": "The crystal's structure or ground state is in some doubt; see the notes after the results.", "structure": {"cell": {"a": 3.842, "c": 12.591}, "sites": [["Tl", "1a", 0, 0, 0], ["Ba", "2h", 0.5, 0.5, 0.207], ["Y", "1d", 0.5, 0.5, 0.5], ["Cu", "2g", 0, 0, 0.3737], ["O", "1c", 0.5, 0.5, 0], ["O", "2g", 0, 0, 0.1649], ["O", "4i", 0, 0.5, 0.3865]], "relaxed_in": "r²SCAN", "starting_structure": "a calculated one from the Materials Project"}, "values": {"formation_energy_with_its_atom_put_in_its_element_eV": null, "element_as": null, "change_of_net_moment_muB": null}, "ground_state": {"method": "r²SCAN", "program": "dft", "energy_above_hull_meV_per_atom": 0, "magnetic_order": "antiferromagnetic"}, "notes_on_the_results": {"notes": ["Its energy isn't settled. Of the 69 atoms over 5.2 Å away, it moves 1 by more than the 0.5 Å that is allowed. The largest such move is O's 0.89 Å, so the supercell may be too small for it, or the crystal unstable. The crystal itself has a lower form, into which the defect lets it relax. With the atom put back, the supercell of 104 atoms relaxes to 10 meV per atom under the crystal, or 1.07 eV in all. There O has moved furthest, by 0.40 Å, and to within 0.1 Å the space group is Pmc2_1. In a supercell of 104 atoms that repeats every 10.9 Å, the calculation gave 8.01 eV for the vacancy, against bcc Ba (space group Im-3m). That is after 0.05 eV was taken off, by an estimate, for electrons or holes that crowd the bands. The vacancy is set against the supercell relaxed without it, which lies 1.07 eV under the undistorted crystal. The cell's net moment changed by 1.20 μB. A lone vacancy's energy in this crystal may be very different, so nothing here counts as a value. A learned potential (PET-OMat) finds the crystal itself ready to distort, as DFT does, so DFT started from the undistorted crystal. There was no general search for other minima, and one may be lower. Four further starting structures for DFT had a new bond between two of the vacancy's anions. One of those gave the lowest form, though those anions moved apart again. Its lead over the other forms may include the crystal's own gain.", "The remaining notes are on the crystal's structure and ground state.", "Without a U, the gap in r²SCAN of a compound with moments on an open d shell can be several times too narrow."]}, "run_times": {"this_property": ["The learned potential PET-OMat, relaxations of a supercell with a vacancy (103 atoms, 1 defect position): 65 s on 16 vCPUs (AMD EPYC).", "r²SCAN relaxation in a fixed cell, 6 runs (8 k-points, spin-polarised): from 3.3 min (103 atoms, 7 steps) to 12 min (103 atoms, 13 steps) on 16 vCPUs (Intel Xeon), summing to 31 min.", "r²SCAN single point, 7 runs (spin-polarised): from 39 s (26 atoms, 144 k-points) to 9.6 min (103 atoms, 36 k-points) on 16 vCPUs (Intel Xeon), summing to 25 min.", "r²SCAN single point (26 atoms, 32 k-points, spin-polarised): 19 s on 4 vCPUs (AMD EPYC).", "Together these used 15 vCPU-hours.", "Its runs, timed or not, include those on the perfect crystal, but not any shared ones behind its element's energy."]}}